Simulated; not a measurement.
{"formula": "K3Li(SeO3)2", "space_group": "P-3m1", "property": "orbital make-up of the electronic states", "method": {"name": "r²SCAN, with Löwdin's projections of the states", "program": "our DFT code", "known_error": "In our tests on 61 crystals, our DFT code and VASP agreed within 0.05 eV on a centre and 1 point on a share nine times in ten, but another choice of orbitals often changes a share by 10 to 60% of itself, and typically moves a centre by 0.1 eV, or by 0.3 for an early metal's d and 0.7 for a metal's p."}, "notes": ["Our DFT code projects the states on free atoms' orbitals, made orthogonal by Löwdin's method, and our own script averages over energy, so counts and shares are approximate.", "A shell's centre is the mean energy of the middle 80% of its filled states, over all its element's atoms, and its marks are the means around their 10% and 90% points. Its count includes its share of the bonds, so a formally empty shell has one too.", "What a shell has below the lowest energy that is counted, as in the 2s bands of N, O and F, is left out, so its count can be short.", "Energies are from the valence-band top, and states are counted down to −12 eV, or −17 for K 3p. A shell may have gaps between its marks, so its centre is a mean and needn't be a level. Weight in a distant band can pull a mark far out, and the centre too.", "The shares of the highest filled and the lowest empty state are means over any states that are degenerate with them. Those within 0.3 eV can differ, since a flatter band nearby can outweigh that state.", "The rest of the states lies in shells that aren't named, such as most elements' outer s, or in no orbital, as between the atoms. At the lowest empty state it is so large that the named shells are a poor description. Most metals' empty p shells aren't projected on, so their neighbours' counts and shares take in part of that weight.", "These states are calculated without spin–orbit coupling, which would split Se 4p.", "The remaining notes are on the crystal's structure and ground state.", "The gap in r²SCAN is typically 20 to 30% too narrow, by our tests."], "structure": {"cell": {"a": 5.776, "c": 6.894}, "sites": [["K", "1a", 0, 0, 0], ["K", "2d", "1/3", "2/3", 0.3499], ["Li", "1b", 0, 0, 0.5], ["Se", "2d", "1/3", "2/3", 0.8086], ["O", "6i", 0.1798, 0.8202, 0.705]], "relaxed_in": "r²SCAN", "starting_structure": "a calculated one from the Alexandria database"}, "values": {"filled_shells": {"K 3p": {"electrons_per_atom": 6.0, "centre_eV": -11.57, "lower_mark_eV": -11.7, "upper_mark_eV": -11.4}, "Se 4p": {"electrons_per_atom": 2.2, "centre_eV": -4.55, "lower_mark_eV": -6.1, "upper_mark_eV": -1.7}, "O 2p": {"electrons_per_atom": 5.0, "centre_eV": -2.02, "lower_mark_eV": -5.3, "upper_mark_eV": -0.4}}, "shares_within_0.3_eV_of_the_valence_band_top_percent": {"O 2p": 76, "Se 4p": 11, "the rest": 14}, "shares_within_0.3_eV_of_the_conduction_band_bottom_percent": {"Se 4p": 40, "O 2p": 23, "the rest": 37}, "shares_of_the_highest_filled_state_percent": {"O 2p": 79, "Se 4p": 9, "the rest": 12}, "shares_of_the_lowest_empty_state_percent": {"Se 4p": 37, "O 2p": 22, "the rest": 42}}, "ground_state": {"method": "r²SCAN", "program": "our DFT code", "energy_above_hull_meV_per_atom": 40, "magnetic_order": "none"}, "notes_on_the_results": {"notes": ["The highest energy at which K 3p holds most of the states is −11.29 eV, and the next band begins 0.95 eV above that."]}, "run_times": {"this_property": ["Our DFT code, r²SCAN single point with density of states (12 atoms, 100 k-points, 968-point k-mesh for the density of states): 11 s on 16 vCPUs (Intel Xeon)."]}}